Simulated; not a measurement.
{"formula": "Ba2YAlS5", "space_group": "Cmc2_1", "property": "phonon spectrum", "method": {"name": "harmonic phonons by finite displacements in r²SCAN+rVV10", "program": "The DFT code for the forces and phonopy 4.13 for the interpolation, with our own scripts for the force constants and sums", "known_error": "In our tests of r²SCAN on insulators without moments, the highest optical frequency at Γ, without any longitudinal shift, was typically 1.3% from the measured one (91 crystals) and the entropy at 298 K 1.2% (62), with nine in ten within about 6 and 4%, but one soft polar mode was 30% too low."}, "notes": ["The force constants are from frozen waves at 6 distinct wavevectors, on a superlattice that is at least 8 Å across.", "The LO–TO splitting is from Born charges and ε∞ found by perturbation theory with r²SCAN.", "The optical frequencies at Γ are without the shift of the longitudinal modes.", "On a superlattice under 10 Å across the displacements may be off by 5% or more, since it has few of the long waves on which they rest.", "The sums over the modes are given whether or not the crystal survives to each temperature, and leave out anharmonicity and thermal expansion.", "An instability between the calculated wavevectors could be missed, as could a weak one to a uniform strain.", "The Debye temperature is that of a Debye spectrum with the same mean frequency, and can lie far from the usual one, which rests on the sound waves.", "The dispersion's lines are in the reciprocal axes of the conventional cell, and run from Γ up to the wave that doubles the primitive cell. A point with * is interpolated, which is least sure for the lowest branches, and can make a real mode imaginary. At ζ = 0 the longitudinal modes have their shift for that direction. On a superlattice under 10 Å across, a low mode with * can be off by half or more, as one was in our test of HfVGe.", "Wavevectors q are in the reciprocal axes of the conventional cell. After ≡ comes the shortest equivalent one.", "The remaining notes are on the crystal's structure and ground state.", "The gap in r²SCAN+rVV10 is typically 20 to 30% too narrow, by our tests."], "structure": {"cell": {"a": 4.031, "b": 17.928, "c": 12.94}, "sites": [["Ba", "4a", 0, 0.1174, 0], ["Ba", "4a", 0, 0.1299, 0.3568], ["Y", "4a", 0, 0.2037, 0.6562], ["Al", "4a", 0, 0.4431, 0.258], ["S", "4a", 0, 0.042, 0.6654], ["S", "4a", 0, 0.2963, 0.0182], ["S", "4a", 0, 0.3196, 0.3042], ["S", "4a", 0, 0.349, 0.6761], ["S", "4a", 0, 0.498, 0.9069]], "relaxed_in": "r²SCAN+rVV10", "starting_structure": "a calculated one from the Alexandria database"}, "values": {"has_imaginary_modes": false, "highest_frequency_cm-1": 507, "optical_frequencies_at_gamma_cm-1": [46, 54, 55, 68, 71, 73, 79, 83, 84, 90, 93, 96, 98, 107, 116, 124, 130, 132, 134, 152, 157, 176, 179, 185, 187, 190, 192, 203, 207, 209, 209, 220, 224, 230, 231, 233, 233, 258, 262, 263, 290, 293, 296, 305, 308, 321, 322, 398, 399, 487, 503], "highest_longitudinal_frequency_at_gamma_cm-1": 507, "frequencies_at_zone_boundary_cm-1": {"q = (1, 0, 0) ≡ (0, 1, 0)": [27, 45, 47, 50, 50, 51, 67, 70, 73, 76, 80, 81, 85, 87, 88, 104, 112, 113, 129, 130, 134, 136, 153, 155, 176, 178, 186, 188, 189, 191, 207, 209, 209, 209, 219, 228, 233, 233, 233, 247, 256, 266, 276, 283, 300, 306, 308, 309, 322, 322, 411, 413, 488, 505], "q = (0, 0, 1/2)": [28, 28, 39, 39, 50, 50, 67, 67, 77, 77, 77, 77, 86, 86, 102, 102, 119, 119, 129, 129, 132, 132, 154, 154, 178, 178, 186, 186, 191, 191, 205, 205, 209, 209, 225, 225, 233, 233, 240, 240, 261, 261, 288, 288, 293, 293, 311, 311, 322, 322, 400, 400, 502, 502], "q = (1, 0, 1/2) ≡ (0, 1, 1/2)": [35, 35, 54, 54, 57, 57, 62, 62, 71, 71, 84, 84, 89, 89, 92, 92, 114, 114, 129, 129, 132, 132, 154, 154, 176, 176, 186, 186, 190, 190, 208, 208, 209, 209, 224, 224, 233, 233, 240, 240, 267, 267, 277, 277, 301, 301, 309, 309, 322, 322, 410, 410, 498, 498], "q = (1/2, 1/2, 0)": [58, 59, 67, 67, 79, 80, 87, 88, 93, 95, 101, 103, 116, 120, 122, 128, 141, 145, 154, 157, 161, 166, 169, 171, 178, 178, 180, 185, 206, 208, 212, 214, 221, 225, 228, 233, 243, 244, 251, 254, 258, 259, 263, 265, 289, 289, 315, 315, 363, 366, 370, 370, 469, 469], "q = (1/2, 1/2, 1/2)": [59, 59, 66, 66, 80, 80, 88, 88, 93, 93, 102, 102, 117, 117, 127, 127, 142, 142, 157, 157, 163, 163, 170, 170, 179, 179, 182, 182, 207, 207, 213, 213, 223, 223, 230, 230, 244, 244, 253, 253, 259, 259, 264, 264, 289, 289, 315, 315, 365, 365, 370, 370, 469, 469]}, "dispersion_cm-1": {"(ζ, 0, 0)": {"ζ = 0": [0, 0, 0, 46, 54, 55, 68, 71, 73, 79, 84, 84, 90, 93, 96, 98, 107, 116, 124, 132, 133, 134, 152, 157, 175, 179, 187, 187, 190, 195, 203, 207, 209, 220, 221, 224, 230, 231, 233, 258, 262, 263, 272, 290, 293, 296, 305, 307, 321, 378, 398, 399, 487, 503], "ζ = 1/2*": [58, 59, 67, 67, 79, 81, 87, 88, 93, 94, 102, 103, 116, 120, 122, 128, 142, 145, 154, 157, 160, 167, 167, 172, 178, 178, 180, 186, 206, 208, 212, 214, 221, 225, 228, 233, 243, 244, 251, 254, 258, 259, 263, 265, 289, 289, 315, 315, 363, 366, 370, 370, 469, 469], "ζ = 1": [27, 45, 47, 50, 50, 51, 67, 70, 73, 76, 80, 81, 85, 87, 88, 104, 112, 113, 129, 130, 134, 136, 153, 155, 176, 178, 186, 188, 189, 191, 207, 209, 209, 209, 219, 228, 233, 233, 233, 247, 256, 266, 276, 283, 300, 306, 308, 309, 322, 322, 411, 413, 488, 505]}, "(0, ζ, 0)": {"ζ = 0": [0, 0, 0, 46, 54, 55, 68, 71, 73, 83, 83, 84, 90, 94, 96, 99, 111, 116, 124, 130, 134, 134, 152, 157, 179, 180, 185, 187, 190, 192, 203, 208, 209, 209, 220, 225, 230, 233, 233, 251, 258, 263, 274, 293, 295, 305, 307, 310, 321, 322, 399, 420, 487, 508], "ζ = 1/2*": [19, 26, 35, 46, 50, 58, 65, 70, 72, 79, 81, 84, 89, 89, 96, 103, 105, 118, 127, 130, 134, 135, 151, 158, 177, 179, 185, 187, 190, 192, 206, 208, 209, 209, 220, 226, 232, 233, 233, 250, 256, 264, 275, 287, 299, 305, 308, 309, 321, 322, 404, 418, 488, 506], "ζ = 1": [27, 45, 47, 50, 50, 51, 67, 70, 73, 76, 80, 81, 85, 87, 88, 104, 112, 113, 129, 130, 134, 136, 153, 155, 176, 178, 186, 188, 189, 191, 207, 209, 209, 209, 219, 228, 233, 233, 233, 247, 256, 266, 276, 283, 300, 306, 308, 309, 322, 322, 411, 413, 488, 505]}, "(0, 0, ζ)": {"ζ = 0": [0, 0, 0, 49, 54, 55, 68, 71, 73, 79, 83, 85, 90, 93, 98, 104, 107, 119, 126, 130, 132, 134, 153, 157, 175, 180, 185, 187, 190, 192, 204, 207, 209, 209, 224, 225, 231, 233, 233, 249, 258, 262, 284, 290, 294, 296, 307, 314, 321, 322, 398, 402, 500, 503], "ζ = 1/4*": [14, 20, 26, 41, 56, 58, 63, 70, 74, 80, 80, 81, 87, 89, 99, 104, 114, 120, 127, 131, 131, 134, 153, 156, 176, 179, 185, 186, 190, 192, 204, 206, 209, 209, 225, 225, 233, 233, 234, 246, 259, 262, 285, 290, 294, 294, 309, 313, 321, 322, 399, 401, 501, 503], "ζ = 1/2": [28, 28, 39, 39, 50, 50, 67, 67, 77, 77, 77, 77, 86, 86, 102, 102, 119, 119, 129, 129, 132, 132, 154, 154, 178, 178, 186, 186, 191, 191, 205, 205, 209, 209, 225, 225, 233, 233, 240, 240, 261, 261, 288, 288, 293, 293, 311, 311, 322, 322, 400, 400, 502, 502]}}, "density_of_states": {"bin_width_cm-1": 40, "percent_of_modes": [1, 13, 15, 11, 13, 16, 12, 8, 2, 5, 1, 2, 2]}, "mean_frequency_cm-1": 196, "mean_frequency_by_element_cm-1": {"Ba": 91, "Y": 152, "Al": 311, "S": 224}, "debye_temperature_of_the_mean_frequency_K": 376, "widest_gap_cm-1": 49, "branch_groups": [{"branches": 48, "range_cm-1": [0, 315], "kinetic_energy_percent": {"S": 58, "Ba": 25, "Y": 12}}, {"branches": 4, "range_cm-1": [321, 420], "kinetic_energy_percent": {"Al": 58, "S": 39}}, {"branches": 2, "range_cm-1": [469, 507], "kinetic_energy_percent": {"Al": 62, "S": 37}}], "zero_point_energy_meV_per_atom": 36.4, "vibrational_free_energy_meV_per_atom": {"50 K": 36, "100 K": 32, "200 K": 15, "298 K": -13, "600 K": -141, "1000 K": -368}, "vibrational_entropy_J_per_K_mol_atoms": {"50 K": 3.5, "100 K": 10.5, "200 K": 22.8, "298 K": 31.5, "600 K": 48.1, "1000 K": 60.7}, "isochoric_heat_capacity_J_per_K_mol_atoms": {"50 K": 6.6, "100 K": 14.1, "200 K": 20.7, "298 K": 22.8, "600 K": 24.4, "1000 K": 24.7}, "isochoric_specific_heat_at_298_K_J_per_g_K": 0.372, "mean_on_site_force_constant_N_per_m": {"Ba": 81, "Y": 148, "Al": 182, "S": 107}, "rms_displacement_along_one_axis_at_298_K_Å": {"Ba": 0.103, "Y": 0.091, "Al": 0.099, "S": 0.101}, "rms_displacement_along_one_axis_at_0_K_Å": {"Ba": 0.04, "Y": 0.04, "Al": 0.053, "S": 0.053}, "rms_displacement_by_axis_at_298_K_Å": {"Ba": {"a": 0.088, "b": 0.113, "c": 0.107}, "Y": {"a": 0.081, "b": 0.097, "c": 0.096}, "Al": {"a": 0.092, "b": 0.098, "c": 0.108}, "S": {"a": 0.093, "b": 0.104, "c": 0.106}}}, "ground_state": {"method": "r²SCAN+rVV10", "program": "dft", "energy_above_hull_meV_per_atom": 24, "magnetic_order": "none"}, "notes_on_the_results": {"notes": ["The zone's boundary is listed only where a wave doubles the cell. The softest mode there has 63% of its kinetic energy on Ba, 18% on S and 18% on Y, and moves the atoms mostly along c. Ba moves furthest."]}, "run_times": {"this_property": ["r²SCAN+rVV10 single point, 145 runs: from 10 s (18 atoms, 64 k-points) to 49 s (36 atoms, 32 k-points) on 16 vCPUs (AMD EPYC), summing to 67 min.", "r²SCAN DFPT permittivity and Born charges with their ground state (18 atoms, 40 k-points, further k-points of its own for the field's response): 29 s on 16 vCPUs (AMD EPYC).", "phonopy, phonon spectrum and thermal properties from given force constants (18 atoms): 4 s on 4 vCPUs (AMD EPYC).", "phonopy, phonon density of states from given force constants (18 atoms): 2 s on 4 vCPUs (AMD EPYC).", "phonopy, phonon dispersion from given force constants (18 atoms): 1 s on 4 vCPUs (AMD EPYC).", "Together these used 18 vCPU-hours."]}}